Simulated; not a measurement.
{"formula": "Ag(HF2)F3", "space_group": "P-1", "property": "effective masses", "method": {"name": "r²SCAN+rVV10 without spin–orbit coupling or phonons, as the bare bands' conductivity masses, averaged over each edge's carriers at 300 K", "program": "The DFT code and BoltzTraP2 26.3.1", "known_error": "We have no test on magnets, whose masses depend strongly on the functional."}, "notes": ["A carrier's mass is the harmonic mean over directions.", "The distance to the next band is the least at one k-point, among the states within 0.1 eV of the edge.", "The moments are held in their order, which a real crystal may have lost at 300 K. Another order, even of nearly the same energy, can halve or double a heavy mass.", "Values are capped at 50 mₑ. A heavier mass is only rough, and the interpolation's noise can make it far too light.", "The remaining notes are on the crystal's structure and ground state.", "r²SCAN+rVV10 can choose the wrong magnetic order, or give one to a crystal that really has none."], "caution": "Some of these results are doubtful; see the notes after them.", "structure": {"cell": {"a": 4.088, "b": 4.677, "c": 5.245, "alpha": 91.58, "beta": 110.59, "gamma": 114.69}, "sites": [["Ag", "1a", 0, 0, 0], ["H", "1b", 0, 0, 0.5], ["F", "1d", 0.5, 0, 0], ["F", "2i", 0.0791, 0.8674, 0.364], ["F", "2i", 0.2914, 0.4267, 0.2014]], "relaxed_in": "r²SCAN+rVV10", "starting_structure": "a calculated one from the Alexandria database"}, "values": {"electron_mass_mₑ": 0.43, "electron_masses_by_direction_mₑ": {"along a": 0.14, "at 18° from the normal to the ab plane": 25, "at 6° from the normal to the ac plane": "over 50"}, "electron_mass_within_layers_mₑ": 0.29, "electron_density_of_states_mass_mₑ": 6.5, "effective_density_of_conduction_states_at_300_K_per_cm3": 4.1e+20, "distance_to_the_next_conduction_band_of_its_spin_eV": 0.94, "hole_mass_mₑ": 0.35, "hole_masses_by_direction_mₑ": {"along a": 0.12, "at 7° from the normal to the ab plane": 4.5, "at 5° from the normal to the ac plane": 5.8}, "hole_mass_within_layers_mₑ": 0.24, "hole_density_of_states_mass_mₑ": 3.2, "effective_density_of_valence_states_at_300_K_per_cm3": 1.4e+20, "distance_to_the_next_valence_band_of_its_spin_eV": 0.03}, "ground_state": {"method": "r²SCAN+rVV10", "program": "dft", "energy_above_hull_meV_per_atom": 43, "magnetic_order": "antiferromagnetic"}, "notes_on_the_results": {"notes": ["Electrons: 0.14 mₑ along a, 25.3 at 18° from the normal to the ab plane and over 87 at 6° from the normal to the ac plane, with a harmonic mean of 0.43. Within the layers the mass runs from 0.14 mₑ along a to 25.5 at 12° from the normal to the ab plane, with a harmonic mean of 0.29. Their density-of-states mass, with all bands and valleys, is 6.48 mₑ. At the edge's own wavevector, the next band of its spin lies 1.10 eV higher. Among the states within 0.1 eV of the edge, that vertical distance falls to about 0.94 eV.", "The gap of these bands, 0.36 eV, is well under HSE06's, 1.75, so a light band's mass is probably too light.", "The magnetic cell is twice as large as the crystal's primitive cell. That folds the bands, so the next band can be the same one, brought from another wavevector.", "The interpolation failed our checks on a uniform k-mesh of 320 points, so these masses are from one of 980, with any finer points near the band edges.", "A check of the slopes at some points suggests that the interpolation makes the holes about 9% too heavy.", "The remaining notes are on the crystal's structure and ground state.", "In r²SCAN+rVV10, a gap as narrow as this crystal's is often half the real one, or less."]}, "run_times": {"this_property": ["r²SCAN+rVV10 single point with band energies, 14 runs (14 atoms, 600 k-points, spin-polarised): from 32 s (bands at 1 k-point) to 94 s (bands at 320 k-points) on 16 vCPUs (Intel Xeon), summing to 12 min.", "BoltzTraP2, band interpolation and Boltzmann transport (14 atoms, 12 bands, 703 irreducible k-points): 14 s on 4 vCPUs (AMD EPYC).", "BoltzTraP2, band interpolation and Boltzmann transport (14 atoms, 12 bands, 1,968 irreducible k-points): 68 s on 32 vCPUs (AMD EPYC).", "Together these used 3.8 vCPU-hours."]}}